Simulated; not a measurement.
{"formula": "CaMgAu", "space_group": "Pnma", "property": "phonon spectrum", "method": {"name": "harmonic phonons by finite displacements in r²SCAN", "program": "The DFT code for the forces and phonopy 4.13 for the interpolation, with our own scripts for the force constants and sums", "known_error": "In our tests on crystals that r²SCAN makes metals without moments, the entropy at 298 K was typically 2% from the measured one and at worst 13% too low (13 crystals), the highest optical frequency at Γ, without any longitudinal shift, typically 4% and at worst 14% (14), and the zone's boundary wasn't tested."}, "notes": ["The force constants are from frozen waves at 9 distinct wavevectors, on a superlattice that is at least 17 Å across.", "The electrons are smeared by 0.15 eV, which weakens any anomaly that comes from the Fermi surface.", "The sums over the modes are given whether or not the crystal survives to each temperature, and leave out anharmonicity, thermal expansion and the electrons' part.", "The k-points can move a metal's low modes far: in our tests a denser mesh raised one by half in one metal, and made a large imaginary one real in another.", "An instability that the Fermi surface causes between the calculated wavevectors could be missed, as could a weak one to a uniform strain.", "The Debye temperature is that of a Debye spectrum with the same mean frequency, and can lie far from the usual one, which rests on the sound waves.", "The dispersion's lines are in the reciprocal axes of the conventional cell, and run from Γ up to the wave that doubles the primitive cell. A point with * is interpolated, which is least sure for the lowest branches, and can make a real mode imaginary.", "Wavevectors q are in the reciprocal axes of the conventional cell.", "The values leave out spin–orbit coupling."], "values": {"has_imaginary_modes": false, "highest_frequency_cm-1": 245, "optical_frequencies_at_gamma_cm-1": [54, 60, 63, 64, 64, 67, 72, 72, 80, 117, 120, 128, 130, 132, 141, 144, 149, 152, 161, 165, 179, 193, 198, 201, 210, 210, 218, 223, 230, 230, 239, 240, 242], "frequencies_at_zone_boundary_cm-1": {"q = (0, 0, 1/2)": [35, 35, 43, 43, 56, 56, 64, 64, 66, 66, 75, 75, 127, 127, 133, 133, 137, 137, 144, 144, 157, 157, 158, 158, 198, 198, 202, 202, 218, 218, 232, 232, 236, 236, 237, 237], "q = (1/2, 0, 0)": [38, 38, 46, 46, 58, 58, 65, 65, 66, 66, 77, 77, 119, 119, 134, 134, 134, 134, 144, 144, 152, 152, 170, 170, 198, 198, 203, 203, 215, 215, 230, 230, 237, 237, 237, 237], "q = (1/2, 0, 1/2)": [47, 47, 53, 53, 55, 55, 58, 58, 68, 68, 71, 71, 125, 125, 134, 134, 136, 136, 148, 148, 155, 155, 158, 158, 193, 193, 205, 205, 212, 212, 234, 234, 236, 236, 238, 238], "q = (0, 1/2, 1/2)": [55, 55, 62, 62, 63, 63, 68, 68, 72, 72, 79, 79, 115, 115, 132, 132, 136, 136, 136, 136, 160, 160, 171, 171, 189, 189, 200, 200, 219, 219, 224, 224, 236, 236, 242, 242], "q = (1/2, 1/2, 1/2)": [57, 57, 57, 57, 62, 62, 62, 62, 75, 75, 75, 75, 122, 122, 122, 122, 140, 140, 140, 140, 160, 160, 160, 160, 198, 198, 198, 198, 222, 222, 222, 222, 239, 239, 239, 239], "q = (0, 1/2, 0)": [58, 58, 60, 60, 63, 63, 67, 67, 70, 70, 76, 76, 130, 130, 134, 134, 136, 136, 141, 141, 154, 154, 156, 156, 190, 190, 199, 199, 222, 222, 227, 227, 237, 237, 242, 242], "q = (1/2, 1/2, 0)": [58, 58, 58, 58, 61, 61, 61, 61, 74, 74, 74, 74, 126, 126, 126, 126, 143, 143, 143, 143, 154, 154, 154, 154, 194, 194, 194, 194, 223, 223, 223, 223, 241, 241, 241, 241]}, "dispersion_cm-1": {"(ζ, 0, 0)": {"ζ = 0": [0, 0, 0, 54, 60, 63, 64, 64, 67, 72, 72, 80, 117, 120, 128, 130, 132, 141, 145, 149, 152, 161, 165, 179, 193, 198, 201, 210, 210, 218, 223, 230, 230, 239, 240, 242], "ζ = 1/4*": [20, 25, 38, 50, 59, 59, 62, 65, 66, 74, 74, 77, 118, 120, 129, 131, 135, 138, 142, 147, 152, 160, 163, 179, 197, 197, 199, 208, 212, 218, 226, 230, 232, 238, 239, 241], "ζ = 1/2": [38, 38, 46, 46, 58, 58, 65, 65, 66, 66, 77, 77, 119, 119, 134, 134, 134, 134, 144, 144, 152, 152, 170, 170, 198, 198, 203, 203, 215, 215, 230, 230, 237, 237, 237, 237]}, "(0, ζ, 0)": {"ζ = 0": [0, 0, 0, 54, 60, 63, 64, 64, 67, 72, 72, 80, 117, 120, 128, 130, 132, 141, 145, 149, 152, 161, 165, 179, 193, 198, 201, 210, 210, 218, 223, 230, 230, 239, 240, 242], "ζ = 1/4*": [39, 41, 54, 59, 62, 63, 65, 66, 66, 72, 72, 76, 121, 128, 133, 135, 138, 138, 140, 141, 147, 161, 162, 165, 188, 193, 203, 207, 214, 224, 226, 226, 232, 239, 241, 242], "ζ = 1/2": [58, 58, 60, 60, 63, 63, 67, 67, 70, 70, 76, 76, 130, 130, 134, 134, 136, 136, 141, 141, 154, 154, 156, 156, 190, 190, 199, 199, 222, 222, 227, 227, 237, 237, 242, 242]}, "(0, 0, ζ)": {"ζ = 0": [0, 0, 0, 54, 60, 63, 64, 64, 67, 72, 72, 80, 117, 120, 128, 130, 132, 141, 145, 149, 152, 161, 165, 179, 193, 198, 201, 210, 210, 218, 223, 230, 230, 239, 240, 242], "ζ = 1/4*": [18, 23, 33, 50, 57, 58, 65, 67, 68, 70, 70, 79, 124, 124, 128, 131, 132, 137, 149, 150, 151, 160, 163, 167, 196, 199, 200, 207, 214, 218, 226, 232, 232, 238, 239, 240], "ζ = 1/2": [35, 35, 43, 43, 56, 56, 64, 64, 66, 66, 75, 75, 127, 127, 133, 133, 137, 137, 144, 144, 157, 157, 158, 158, 198, 198, 202, 202, 218, 218, 232, 232, 236, 236, 237, 237]}}, "density_of_states": {"bin_width_cm-1": 20, "percent_of_modes": [0, 2, 11, 20, 0, 1, 16, 12, 5, 7, 8, 15, 3]}, "mean_frequency_cm-1": 141, "mean_frequency_by_element_cm-1": {"Ca": 152, "Mg": 204, "Au": 66}, "debye_temperature_of_the_mean_frequency_K": 270, "widest_gap_cm-1": 35, "branch_groups": [{"branches": 12, "range_cm-1": [0, 80], "kinetic_energy_percent": {"Au": 95}}, {"branches": 12, "range_cm-1": [115, 180], "kinetic_energy_percent": {"Ca": 80, "Mg": 15}}, {"branches": 12, "range_cm-1": [187, 245], "kinetic_energy_percent": {"Mg": 82, "Ca": 17}}], "zero_point_energy_meV_per_atom": 26.2, "vibrational_free_energy_meV_per_atom": {"50 K": 25, "100 K": 20, "200 K": -4, "298 K": -39, "600 K": -189, "1000 K": -448}, "vibrational_entropy_J_per_K_mol_atoms": {"50 K": 5.7, "100 K": 15.2, "200 K": 29.3, "298 K": 38.6, "600 K": 55.6, "1000 K": 68.3}, "isochoric_heat_capacity_J_per_K_mol_atoms": {"50 K": 9.5, "100 K": 17.6, "200 K": 22.6, "298 K": 23.8, "600 K": 24.7, "1000 K": 24.8}, "isochoric_specific_heat_at_298_K_J_per_g_K": 0.273, "mean_on_site_force_constant_N_per_m": {"Ca": 58, "Mg": 62, "Au": 58}, "rms_displacement_along_one_axis_at_298_K_Å": {"Ca": 0.109, "Mg": 0.11, "Au": 0.107}, "rms_displacement_along_one_axis_at_0_K_Å": {"Ca": 0.055, "Mg": 0.061, "Au": 0.038}, "rms_displacement_by_axis_at_298_K_Å": {"Ca": {"a": 0.108, "b": 0.11, "c": 0.108}, "Mg": {"a": 0.11, "b": 0.11, "c": 0.108}, "Au": {"a": 0.107, "b": 0.104, "c": 0.11}}}, "structure": {"cell": {"a": 7.419, "b": 4.383, "c": 8.677}, "sites": [["Ca", "4c", 0.0347, 0.25, 0.1748], ["Mg", "4c", 0.1374, 0.25, 0.5613], ["Au", "4c", 0.2662, 0.25, 0.8737]], "relaxed_in": "r²SCAN", "starting_structure": "a calculated one from the Materials Cloud three-dimensional crystals database, as copied in the data set Massive Atomic Diversity"}, "ground_state": {"method": "r²SCAN", "program": "dft", "energy_above_hull_meV_per_atom": 0, "magnetic_order": "none"}, "notes_on_the_results": {"notes": ["The zone's boundary is listed only where a wave doubles the cell. The softest mode there has 81% of its kinetic energy on Au and 12% on Ca, and moves the atoms mostly along a. Au moves furthest."]}, "run_times": {"this_property": ["r²SCAN single point, 69 runs: from 16 s (12 atoms, 432 k-points) to 5.2 min (48 atoms, 108 k-points) on 16 vCPUs, summing to 1.9 h.", "phonopy, phonon spectrum and thermal properties from given force constants (12 atoms): 2 s on 4 vCPUs (Intel Xeon).", "phonopy, phonon density of states from given force constants (12 atoms): 1 s on 4 vCPUs (Intel Xeon).", "phonopy, phonon dispersion from given force constants (12 atoms): 1 s on 4 vCPUs (Intel Xeon).", "Together these used 30 vCPU-hours."]}}